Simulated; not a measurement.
{"formula": "AgNiCoF6", "space_group": "C2/c", "property": "orbital make-up of the electronic states", "method": {"name": "r²SCAN+U (U = 2.4 eV on Ni and 2.3 eV on Co), with Löwdin's projections of the states", "program": "our DFT code", "known_error": "In our tests on eleven compounds of Cr to Ni, VASP's U, which acts on other orbitals than our DFT code's, gave the d states 1 to 9 points more of the valence edge, in one made the lowest empty state another band's, and moved the d states' centre up by up to 0.4 eV and the anion's p down by up to 0.6 in the five where those were compared, while another choice of orbitals often changes a share by 10 to 60% of itself."}, "notes": ["Our DFT code projects the states on free atoms' orbitals, made orthogonal by Löwdin's method, and our own script averages over energy, so counts and shares are approximate.", "A shell's centre is the mean energy of the middle 80% of its filled states, over all its element's atoms, and its marks are the means around their 10% and 90% points. Its count includes its share of the bonds, so a formally empty shell has one too.", "What a shell has below the lowest energy that is counted, as in the 2s bands of N, O and F, is left out, so its count can be short.", "Energies are from the valence-band top, and states are counted down to −12 eV. A shell may have gaps between its marks, so its centre is a mean and needn't be a level. Weight in a distant band can pull a mark far out, and the centre too.", "The U lowers the filled states of the shell that it acts on and raises the empty ones, so these figures depend on its size.", "The shares of the highest filled and the lowest empty state are means over any states that are degenerate with them. Those within 0.3 eV can differ, since a flatter band nearby can outweigh that state.", "The rest of the states lies in shells that aren't named, such as most elements' outer s, or in no orbital, as between the atoms. Most metals' empty p shells aren't projected on, so their neighbours' counts and shares take in part of that weight.", "The remaining notes are on the crystal's structure and ground state.", "The crystal's structure is within 0.1 Å of space group P-31c.", "In our tests on five chlorides and bromides, the gap in r²SCAN with a U was up to 1.5 eV too narrow. We have tested no fluoride, whose gap may be several eV too narrow.", "r²SCAN+U can choose the wrong magnetic order, or give one to a crystal that really has none.", "With a U, an order of the d orbitals can distort a crystal far more than it really does."], "caution": "The crystal's structure or ground state is in some doubt; see the notes after the results.", "structure": {"cell": {"a": 5.242, "b": 9.094, "c": 10.004, "beta": 90.52}, "sites": [["Ag", "4a", 0, 0, 0], ["Ni", "4e", 0, 0.3301, 0.25], ["Co", "4e", 0, 0.6653, 0.25], ["F", "8f", 0.1343, 0.4963, 0.8537], ["F", "8f", 0.1761, 0.1882, 0.8547], ["F", "8f", 0.1912, 0.1803, 0.3569]], "relaxed_in": "r²SCAN+U (U = 2.4 eV on Ni and 2.3 eV on Co)", "starting_structure": "a calculated one from the Alexandria database"}, "values": {"filled_shells": {"Ag 4d": {"electrons_per_atom": 9.9, "centre_eV": -0.79, "lower_mark_eV": -2.3, "upper_mark_eV": -0.2}, "Ni 3d": {"electrons_per_atom": 8.1, "centre_eV": -2.86, "lower_mark_eV": -6.0, "upper_mark_eV": -1.6}, "Co 3d": {"electrons_per_atom": 6.7, "centre_eV": -5.72, "lower_mark_eV": -7.9, "upper_mark_eV": -2.1}, "F 2p": {"electrons_per_atom": 5.7, "centre_eV": -4.33, "lower_mark_eV": -6.2, "upper_mark_eV": -2.4}}, "shares_within_0.3_eV_of_the_valence_band_top_percent": {"Ag 4d": 78, "F 2p": 16, "Co 3d": 3, "Ni 3d": 2, "the rest": 1}, "shares_within_0.3_eV_of_the_conduction_band_bottom_percent": {"Co 3d": 76, "F 2p": 16, "Ag 4d": 7, "the rest": 1}, "shares_of_the_highest_filled_state_percent": {"Ag 4d": 77, "F 2p": 20, "Ni 3d": 2, "Co 3d": 1, "the rest": 1}, "shares_of_the_lowest_empty_state_percent": {"Co 3d": 84, "F 2p": 14, "Ni 3d": 1, "the rest": 1}}, "ground_state": {"method": "r²SCAN+U", "program": "our DFT code", "energy_above_hull_meV_per_atom": 35, "magnetic_order": "antiferromagnetic"}, "notes_on_the_results": {"notes": ["The remaining notes are on the crystal's structure and ground state.", "The crystal's relaxation began in space group P-31c with 18 atoms in the primitive cell, and didn't keep that symmetry.", "The electrons with a U may settle in several states, and this is the lowest that a search found in this cell."]}, "run_times": {"this_property": ["Our DFT code, r²SCAN+U single point with density of states (36 atoms, 72 k-points, 396-point k-mesh for the density of states, spin-polarised): 3.6 min on 16 vCPUs (AMD EPYC)."]}}